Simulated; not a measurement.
{"formula": "HfZrMnIr", "space_group": "F-43m", "property": "optical response and colour of a metal", "method": {"name": "r²SCAN", "program": "dft", "known_error": "In our tests on 21 metals, its reflectance near 633 nm missed the measured one by 4 percentage points in the median, but by 19 to 28 in copper, TiN and AuAl₂, and in an earlier test by 38 in VN."}, "notes": ["The spectrum is that of independent particles, without local fields or spin–orbit coupling. The free electrons' damping isn't calculated, but taken as 0.1 eV. The transitions between bands are smeared by 0.1 eV, and their lifetimes, which would smooth peaks and dips, are left out.", "A reflectance is a flat surface's at normal incidence, and the colour is that of its mirror reflection in daylight. They and ε are means over polarisations. The film is free-standing and has that mean ε, and the sunlight is AM1.5G. The sphere is far smaller than the wavelength, and a value for a range is a mean over photon energy. The dip is the lowest clear local minimum from 390 to 750 nm, and its place is only rough.", "The lowest plasmon is taken as the first energy at which ε₁ rises through zero with an ε₂ under 2, or under 5 if that zero is sharp. The strongest peak of energy loss can lie far higher. Over 8 eV ε₁ often grazes zero, so the plasmon can be many eV wide, and another zero could have counted. Its energy hasn't been tested against measurement."], "values": {"unscreened_plasma_energy_of_free_electrons_eV": 3.01, "lowest_plasmon_eV": 10.97, "interband_onset_eV": null, "reflectance_percent": {"450 nm": 56, "550 nm": 55, "633 nm": 50, "650 nm": 50}, "permittivity_at_633_nm": {"ε1": 12, "ε2": 21}, "dip_in_reflectance": {"wavelength_nm": 630, "reflectance_percent": 50}, "interband_ε2": {"0.5 eV": 42, "0.75 eV": 27, "1 eV": 24, "1.25 eV": 24, "1.5 eV": 26, "2 eV": 21, "3 eV": 25, "5 eV": 11}, "colour_CIELAB": {"L*": 78, "a*": -3, "b*": -2, "C*": 3}, "sunlight_absorbed_by_an_opaque_piece_percent": 46, "daylight_through_a_10_nm_film_percent": 16, "absorption_of_a_small_sphere_in_water_um2_per_um3": {"400 to 700 nm": 8.6, "700 to 1350 nm": 3.7}, "mean_interband_ε2_from_800_to_2500_nm": 27}, "structure": {"cell": {"a": 6.443}, "sites": [["Hf", "4a", 0, 0, 0], ["Zr", "4b", 0.5, 0.5, 0.5], ["Mn", "4c", 0.25, 0.25, 0.25], ["Ir", "4d", 0.75, 0.75, 0.75]], "relaxed_in": "r²SCAN", "starting_structure": "a calculated one from the Alexandria database"}, "ground_state": {"method": "r²SCAN", "program": "dft", "energy_above_hull_meV_per_atom": 94, "magnetic_order": "none"}, "notes_on_the_results": {"notes": ["The mean ε₁ first rises through zero at 0.66 eV, but with an ε₂ of 34 that is too damped to count as a plasmon. The lowest zero that is sharp, or has little loss, is the plasmon at 10.97 eV.", "Up to 8 eV, the mean ε₂ of the transitions between bands has local peaks of 28 at 2.3 eV and 17 at 5.7 eV. It is already over 1 at 0.3 eV, the lowest energy that is looked at, so no onset is given. A clear window, in which it stays under 1 just above the plasmon, is looked for only where the plasmon lies under 5 eV.", "Between 0.5 and 5 eV, a small sphere of it in water absorbs with its most prominent peak at 4.36 eV, where its cross-section for each volume is 44 μm² per μm³ and ε is −0.24 + 9.6i. The sphere's plasmon needs ε₁ near −3.5 and a small ε₂."]}, "run_times": {"this_property": ["r²SCAN single point with independent-particle optics (4 atoms, 1,024 k-points, 77 bands, k·p interpolation between the k-points): 28 s on 4 vCPUs (AMD EPYC)."]}}